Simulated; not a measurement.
{"material": "amorphous SiO₂/largely crystalline HfO₂ with an oxide layer of 50% Ga and 50% Tc", "family": "dipole layers between amorphous silica and largely crystalline hafnia", "design": {"dopant": "Ga", "codopant": "Tc", "share": 50}, "added_cations_1e14_per_cm2": {"Ga": 3.63, "Tc": 3.63}, "method": "Learned potentials made this structure. NEP89 quenched the two films, and PET-MAD relaxed them, and then, with every mass set to 25 u, melted the middle of the stack at 5000 K, held it at 3200 K for 4.5 ps, cooled it to 1400 K in 9 ps and then to 100 K, and relaxed it. r²SCAN at 500 eV (PAW, Γ point, dipole correction) then relaxed it for up to 12 steps, towards 0.12 eV/Å. Atoms tagged 0 stayed where the potentials put them, and those tagged 2 moved as one body. The undoped stacks' and crystalline oxides' values were calculated beforehand in the DFT code, with the same PAW files. A threshold shift is the vacuum step of a blank, which is the same stack with a layer of HfO₂, less this stack's. In trials with Tc alone, no chain of bonds joined the silica to the hafnia in 8 of 11 cells. The shift of such a cell is that of two separate faces with the oxide between them, and not of a bonded gate stack.", "check_against_measurements": "This method missed its check: for six elements, differences between mean shifts were 0.32 V off, where 0.25 was allowed and predicting no change gives 0.44. That supports a large change's direction, and not its size. The other quantities are unchecked. No measured shift was compared for Ga. No measured shift was compared for Tc.", "limits": "There is no silicon channel, gate metal or fixed charge, and the layer was put at the interface by hand. The potentials have no explicit long-range electrostatics. PET-MAD's energies favour large dipoles more than r²SCAN's do, so it probably exaggerates differences between layers. The slab's free faces can set its gap. The melt's height is fixed by an assumed volume for each oxide, which the added thickness mostly repeats.", "note": "This is one small glass. Its step scatters from glass to glass by 0.6 to 1.2 V, depending on the layer, so only the mean of many is a prediction. A state's shares are as the DFT code divides it among the atoms, and another division would give other shares.", "zero_of_the_shifts": "The blank only adds HfO₂ to HfO₂, which should shift nothing, yet its vacuum step lies 0.26 ± 0.05 V from that of the stack with no layer, for an unknown cause. So the zero of these shifts is unsure by about that much, and those from the blank were mostly more negative than the measured ones. This layer's mean shift is negative from the blank and positive from the stack with no layer, so the calculation doesn't show which way it moves a threshold.", "threshold_shift_of_all_cells_V": {"mean": -0.066, "standard_error": 0.079, "cells": 108, "mean_from_the_stack_with_no_layer": 0.228}, "r2SCAN": {"vacuum_step_hafnia_less_silica_eV": -1.627, "slab_gap_eV": 1.48, "highest_filled_state_shares": {"Si": 0.0, "O": 0.94, "Hf": 0.03, "Tc": 0.01, "Ga": 0.02}, "lowest_empty_state_shares": {"Si": 0.0, "O": 0.47, "Hf": 0.02, "Tc": 0.5, "Ga": 0.01}, "threshold_shift_V": 0.255, "largest_force_left_eV_per_angstrom": 0.114, "dopants": {"Ga": {"effective_coordination_number": 4.67, "oxygen_bond_angstrom": 1.898, "share_of_its_oxygens_on_Si": 0.06, "share_of_its_oxygens_on_Hf": 0.78}, "Tc": {"effective_coordination_number": 3.95, "oxygen_bond_angstrom": 1.725, "share_of_its_oxygens_on_Si": 0.06, "share_of_its_oxygens_on_Hf": 0.25}}, "Si_O_Si_bridges": 47, "oxygens_on_one_Si": 2, "O_O_bonds": 0}, "structure_from_the_learned_potentials": {"cell_angstrom": [10.5, 10.5, 30.0], "elements": "Si Si Si O Si O Si O O O O Si Si Si Si O O Si O Si Si O O Si O Si O O Si O O Si O Si O Si Si O Si Si Si O O O O O O O O Si O O O O Si O O O O O O O O O O O O O O O O O O Hf Hf O O O O O O O O O Hf O O O O O O O O Hf O O O Hf O Hf O O Hf O Hf Hf Hf O O O Hf O O Hf Hf O O Hf O O Hf Hf O O O Hf Hf O O Hf Hf O Hf O O O O Hf Hf O O Hf O O O Tc Ga O Ga Tc O O O O Ga Ga O O O O O O Tc O O O O Tc O O O O", "tags": "1011110001110111010111011010011010000100011100000101010010010000010101112111121121112221222121112212112211222222221122221121211112112121121212211111111111111111111111111111", "positions_angstrom": [[2.913, 6.607, 11.036], [4.583, 10.281, 5.939], [5.683, 6.005, 10.889], [8.743, 10.064, 11.876], [9.959, 8.991, 11.739], [8.305, 3.875, 9.882], [7.96, 3.932, 8.325], [3.571, 0.845, 5.181], [2.392, 4.998, 7.443], [0.222, 3.368, 10.914], [5.882, 6.838, 9.51], [8.566, 6.334, 11.665], [2.43, 1.911, 5.698], [4.618, 0.618, 11.116], [4.435, 3.226, 10.228], [3.567, 0.568, 9.809], [4.439, 0.126, 7.542], [1.629, 3.989, 11.508], [9.932, 1.533, 7.197], [9.122, 3.509, 11.221], [7.917, 0.718, 11.08], [4.36, 6.399, 11.744], [4.771, 2.489, 8.72], [2.454, 9.213, 12.425], [5.448, 4.455, 10.445], [3.667, 1.329, 8.344], [3.192, 6.376, 9.466], [2.744, 3.464, 5.27], [8.448, 7.494, 6.496], [10.273, 8.684, 10.158], [3.701, 10.272, 12.192], [3.612, 7.319, 6.226], [1.735, 3.562, 13.044], [7.721, 10.218, 5.758], [0.664, 5.128, 5.577], [2.115, 6.365, 8.275], [6.062, 6.389, 7.965], [8.335, 2.168, 11.778], [2.249, 4.91, 5.818], [8.604, 1.15, 8.051], [9.87, 1.815, 5.594], [2.84, 3.568, 10.455], [0.842, 9.592, 12.429], [8.833, 6.526, 10.064], [9.361, 3.34, 5.256], [0.924, 1.578, 5.129], [7.606, 2.42, 7.866], [9.434, 7.773, 7.774], [8.337, 8.736, 5.456], [9.924, 7.388, 9.243], [4.711, 6.505, 7.104], [4.736, 2.194, 11.451], [7.852, 10.403, 7.37], [6.288, 0.288, 11.011], [9.651, 4.77, 6.0], [9.295, 4.494, 7.572], [0.689, 6.432, 8.982], [6.132, 10.405, 5.412], [3.072, 6.178, 5.17], [9.034, 4.848, 12.172], [4.128, 8.732, 5.64], [7.008, 7.414, 7.19], [8.808, 6.131, 5.666], [6.715, 4.896, 7.954], [2.352, 7.602, 7.236], [9.377, 7.572, 12.372], [8.712, 0.802, 5.014], [2.504, 8.139, 11.234], [2.51, 1.845, 7.325], [8.667, 0.804, 9.623], [6.95, 6.327, 11.842], [1.72, 5.635, 11.53], [8.638, 1.698, 24.912], [2.929, 6.953, 20.88], [8.462, 0.018, 20.876], [1.96, 1.573, 21.051], [1.59, 0.093, 18.632], [8.608, 3.449, 22.958], [6.154, 1.317, 17.682], [1.117, 7.035, 19.986], [0.953, 8.684, 24.986], [4.536, 8.601, 21.309], [4.513, 5.139, 21.346], [9.776, 5.221, 21.354], [4.762, 5.186, 23.442], [8.641, 8.691, 24.922], [8.605, 10.438, 22.966], [4.212, 0.194, 19.553], [5.882, 3.44, 23.146], [3.392, 1.691, 24.924], [8.611, 6.949, 22.957], [4.624, 1.906, 21.339], [0.638, 6.943, 23.157], [3.147, 3.345, 20.787], [4.782, 3.84, 16.337], [4.359, 9.025, 17.635], [3.394, 8.682, 24.912], [7.352, 6.94, 24.538], [6.886, 3.449, 19.416], [10.018, 5.195, 23.443], [6.762, 10.161, 19.827], [10.005, 3.502, 19.529], [7.346, 3.444, 24.538], [3.359, 6.92, 22.964], [8.527, 6.798, 20.713], [0.568, 8.896, 19.31], [10.018, 8.69, 23.455], [3.352, 10.443, 22.967], [3.353, 3.431, 22.958], [3.392, 5.178, 24.918], [10.018, 1.692, 23.45], [0.951, 1.693, 24.98], [0.948, 5.192, 24.976], [7.349, 10.442, 24.546], [5.292, 8.678, 19.442], [3.704, 1.737, 17.147], [0.63, 3.442, 23.16], [2.103, 10.438, 24.556], [6.202, 8.688, 24.97], [0.631, 10.44, 23.172], [8.421, 3.496, 20.829], [5.75, 5.276, 19.731], [6.197, 5.191, 24.968], [8.927, 4.716, 16.76], [8.638, 5.199, 24.909], [2.828, 3.867, 17.482], [5.88, 1.642, 19.772], [6.792, 7.322, 19.772], [1.938, 3.364, 15.899], [2.101, 6.934, 24.549], [0.015, 6.382, 16.997], [2.096, 9.012, 20.734], [4.761, 1.692, 23.448], [9.462, 8.646, 21.113], [6.199, 1.697, 24.971], [9.79, 1.651, 21.306], [7.338, 1.725, 21.143], [4.77, 8.686, 23.446], [0.502, 1.688, 19.567], [5.877, 10.441, 23.162], [9.413, 6.316, 18.967], [2.102, 3.438, 24.547], [5.884, 6.936, 23.147], [2.015, 4.978, 20.862], [9.847, 3.037, 14.676], [7.575, 5.756, 16.422], [0.991, 4.146, 14.583], [0.499, 5.78, 15.203], [3.249, 0.024, 17.854], [8.88, 2.156, 15.829], [4.374, 3.736, 19.154], [5.233, 8.606, 15.164], [2.796, 8.484, 13.852], [5.264, 1.348, 14.905], [0.467, 5.223, 19.757], [3.057, 0.041, 21.067], [6.947, 5.511, 14.894], [8.632, 0.62, 15.231], [8.396, 7.27, 16.443], [2.748, 9.978, 16.019], [0.563, 8.188, 17.481], [9.731, 1.984, 17.299], [3.601, 8.52, 15.528], [6.312, 5.675, 17.618], [4.232, 6.809, 19.361], [2.03, 2.875, 18.972], [1.371, 5.242, 17.964], [5.32, 2.165, 16.354], [7.253, 2.855, 15.957], [3.172, 7.03, 16.198], [7.272, 5.21, 21.096], [9.715, 0.018, 19.336]]}, "structure_after_r2SCAN": {"cell_angstrom": [10.5, 10.5, 30.0], "elements": "Si Si Si O Si O Si O O O O Si Si Si Si O O Si O Si Si O O Si O Si O O Si O O Si O Si O Si Si O Si Si Si O O O O O O O O Si O O O O Si O O O O O O O O O O O O O O O O O O Hf Hf O O O O O O O O O Hf O O O O O O O O Hf O O O Hf O Hf O O Hf O Hf Hf Hf O O O Hf O O Hf Hf O O Hf O O Hf Hf O O O Hf Hf O O Hf Hf O Hf O O O O Hf Hf O O Hf O O O Tc Ga O Ga Tc O O O O Ga Ga O O O O O O Tc O O O O Tc O O O O", "tags": "1011110001110111010111011010011010000100011100000101010010010000010101112111121121112221222121112212112211222222221122221121211112112121121212211111111111111111111111111111", "positions_angstrom": [[2.914, 6.605, 11.008], [4.583, 10.281, 5.939], [5.676, 6.014, 10.886], [8.736, 10.064, 11.866], [9.948, 8.988, 11.737], [8.288, 3.877, 9.886], [7.96, 3.932, 8.325], [3.571, 0.845, 5.181], [2.392, 4.998, 7.443], [0.214, 3.378, 10.884], [5.878, 6.846, 9.507], [8.562, 6.332, 11.655], [2.43, 1.911, 5.698], [4.603, 0.63, 11.111], [4.427, 3.236, 10.198], [3.56, 0.565, 9.805], [4.439, 0.126, 7.542], [1.659, 3.967, 11.403], [9.932, 1.533, 7.197], [9.12, 3.514, 11.214], [7.914, 0.727, 11.077], [4.356, 6.431, 11.735], [4.771, 2.489, 8.72], [2.449, 9.181, 12.356], [5.432, 4.463, 10.456], [3.667, 1.329, 8.344], [3.207, 6.348, 9.45], [2.744, 3.464, 5.27], [8.448, 7.494, 6.496], [10.257, 8.688, 10.158], [3.688, 10.255, 12.175], [3.612, 7.319, 6.226], [1.913, 3.443, 12.884], [7.721, 10.218, 5.758], [0.664, 5.128, 5.577], [2.115, 6.365, 8.275], [6.062, 6.389, 7.965], [8.344, 2.169, 11.779], [2.249, 4.91, 5.818], [8.604, 1.15, 8.051], [9.87, 1.815, 5.594], [2.826, 3.572, 10.312], [0.845, 9.564, 12.427], [8.833, 6.522, 10.058], [9.361, 3.34, 5.256], [0.924, 1.578, 5.129], [7.606, 2.42, 7.866], [9.434, 7.773, 7.774], [8.337, 8.736, 5.456], [9.923, 7.389, 9.242], [4.711, 6.505, 7.104], [4.68, 2.21, 11.44], [7.852, 10.403, 7.37], [6.277, 0.323, 11.019], [9.651, 4.77, 6.0], [9.295, 4.494, 7.572], [0.698, 6.443, 8.997], [6.132, 10.405, 5.412], [3.072, 6.178, 5.17], [9.035, 4.851, 12.165], [4.128, 8.732, 5.64], [7.008, 7.414, 7.19], [8.808, 6.131, 5.666], [6.715, 4.896, 7.954], [2.352, 7.602, 7.236], [9.368, 7.57, 12.37], [8.712, 0.802, 5.014], [2.481, 8.141, 11.138], [2.51, 1.845, 7.325], [8.666, 0.81, 9.623], [6.949, 6.328, 11.831], [1.741, 5.611, 11.511], [8.825, 1.544, 24.651], [3.107, 6.806, 20.632], [8.652, -0.134, 20.618], [2.15, 1.429, 20.783], [1.765, -0.062, 18.399], [8.795, 3.295, 22.696], [6.342, 1.172, 17.41], [1.278, 6.887, 19.769], [1.14, 8.53, 24.724], [4.735, 8.455, 21.045], [4.704, 4.977, 21.082], [9.958, 5.069, 21.094], [4.949, 5.032, 23.181], [8.828, 8.536, 24.66], [8.792, 10.284, 22.704], [4.397, 0.037, 19.26], [6.069, 3.286, 22.884], [3.579, 1.537, 24.663], [8.798, 6.794, 22.695], [4.807, 1.743, 21.059], [0.825, 6.789, 22.895], [3.336, 3.199, 20.527], [5.006, 3.622, 16.0], [4.544, 8.835, 17.361], [3.581, 8.528, 24.651], [7.539, 6.786, 24.277], [7.058, 3.288, 19.171], [10.205, 5.04, 23.182], [6.946, 10.001, 19.568], [10.187, 3.353, 19.269], [7.534, 3.29, 24.277], [3.546, 6.766, 22.703], [8.704, 6.649, 20.475], [0.738, 8.747, 19.089], [10.205, 8.535, 23.194], [3.54, 10.289, 22.706], [3.54, 3.277, 22.697], [3.579, 5.023, 24.657], [10.206, 1.538, 23.189], [1.138, 1.538, 24.719], [1.136, 5.038, 24.715], [7.536, 10.288, 24.285], [5.485, 8.508, 19.188], [3.859, 1.532, 16.849], [0.817, 3.288, 22.898], [2.29, 10.284, 24.294], [6.39, 8.533, 24.708], [0.818, 10.285, 22.911], [8.604, 3.336, 20.571], [5.939, 5.128, 19.482], [6.384, 5.037, 24.706], [8.987, 4.554, 16.505], [8.826, 5.044, 24.648], [3.002, 3.84, 17.289], [6.081, 1.474, 19.52], [6.973, 7.164, 19.524], [2.185, 3.254, 15.702], [2.288, 6.78, 24.288], [0.117, 6.272, 16.785], [2.301, 8.864, 20.473], [4.948, 1.537, 23.187], [9.658, 8.498, 20.85], [6.386, 1.543, 24.71], [9.978, 1.498, 21.042], [7.526, 1.564, 20.887], [4.957, 8.532, 23.184], [0.686, 1.543, 19.298], [6.064, 10.287, 22.9], [9.567, 6.165, 18.715], [2.289, 3.284, 24.286], [6.071, 6.782, 22.886], [2.207, 4.828, 20.596], [10.052, 2.886, 14.413], [7.684, 5.63, 16.154], [1.174, 4.012, 14.416], [0.644, 5.628, 15.025], [3.401, -0.186, 17.603], [9.104, 1.919, 15.51], [4.546, 3.621, 18.865], [5.355, 8.4, 14.883], [2.846, 8.315, 13.707], [5.457, 1.111, 14.648], [0.638, 5.077, 19.52], [3.255, -0.094, 20.802], [7.014, 5.358, 14.651], [8.988, 0.376, 14.887], [8.535, 7.136, 16.164], [2.885, 9.776, 15.816], [0.748, 8.04, 17.262], [9.901, 1.805, 17.017], [3.745, 8.31, 15.324], [6.434, 5.559, 17.37], [4.398, 6.657, 19.107], [2.219, 2.74, 18.697], [1.503, 5.125, 17.735], [5.432, 1.944, 16.095], [7.468, 2.556, 15.602], [3.378, 6.8, 15.991], [7.464, 5.055, 20.837], [9.891, -0.12, 19.076]]}, "run_times": ["melt and quench of 2 cells with the learned potential PET-MAD, 64 runs (172 atoms): 3,094 to 6,171 s each on 4 vCPUs (AMD EPYC, Intel Xeon).", "r²SCAN relaxation, 128 runs (172 atoms): 133 to 1,219 s each on 16 vCPUs (AMD EPYC, Intel Xeon).", "HSE06 single point, 4 runs (172 atoms): 680 to 1,584 s each on 16 vCPUs (AMD EPYC, Intel Xeon)."]}